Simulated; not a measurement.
{"formula": "Mg3Nb6O11", "space_group": "P-3m1", "property": "a calculation that gave no result", "of": {"calculation": "a search for hops in a learned potential", "settings": {"ion": "Mg", "by": "interstitial"}}, "method": {"name": "a search for hops in a learned potential, for the crystal as relaxed in r²SCAN", "program": "UPET 0.3.1, and the DFT code"}, "structure": {"cell": {"a": 6.049, "c": 7.467}, "sites": [["Mg", "1a", 0, 0, 0], ["Mg", "2d", "1/3", "2/3", 0.0765], ["Nb", "6i", 0.1544, 0.8456, 0.653], ["O", "2d", "1/3", "2/3", 0.8123], ["O", "3f", 0.5, 0, 0.5], ["O", "6i", 0.1559, 0.8441, 0.1733]], "relaxed_in": "r²SCAN", "starting_structure": "a measured one from the Crystallography Open Database"}, "ground_state": {"method": "r²SCAN", "program": "dft", "energy_above_hull_meV_per_atom": 0, "magnetic_order": "none"}, "notes_on_the_results": {"notes": ["No barrier is given for interstitial Mg, since the search in the learned potential failed to reach the saddle of a hop that may decide the barrier, and a second search, in PET-OMat, gave no sound path either. So DFT had no sound path to calculate. The search ran in the learned potential PET-MAD, in a supercell of 60 atoms that repeats every 9.6 Å, with the crystal's lattice held. The interstitial and its saddles were then relaxed again in a cell of 240 atoms (14.2 Å), whose energies are given. The potential has no notion of charge. The interstitial can rest in several forms. The lowest turned up only along one of the paths, and is a pair of Mg atoms 2.69 Å apart that share one Mg2 site. Form A, which is 0.19 eV higher, is at (0.33, 0.67, 0.35), with 6 O at 2.02 to 2.11 Å and 9 Nb at 3.00 to 3.06 Å. Form B, which is 0.28 eV higher, is a pair of Mg atoms 2.63 Å apart that share one Mg2 site. Energies are counted from the interstitial's lowest form. The interstitial's lowest hops are one from form B to form B, in which 2 atoms move together, by 1.50 and 1.48 Å, with its saddle at 0.48 eV; one from form B to form B, in which 3 atoms move together, by 1.48, 1.48 and 0.79 Å, at 0.56 eV; one from form A to form B, in which 3 atoms move together, by 2.20, 2.04 and 1.48 Å, at 0.59 eV; one from form B to form B, in which 4 atoms move together, by 2.21, 2.20, 1.50 and 1.48 Å, at 0.71 eV; one from form B to form B, in which 3 atoms move together, by 4.70, 1.50 and 1.48 Å, at 1.13 eV. Of 23 candidate hops, 6 were followed to a saddle. As the potential relaxes them, without DFT, the hops that it followed to a saddle cross the crystal in the ab plane at 0.56 eV, which is at best an upper limit. That figure doesn't count as a value. Halfway along, and roughly relaxed by the potential in the smaller cell, one hop whose saddle wasn't reached lies at 2.34 eV. The search broke down there, so that is no result. Its band had its highest image at 8.28 eV when given up, which is no result either. The search was then repeated with PET-OMat as the potential. As the potential relaxes them, without DFT, the hops that it followed to a saddle cross the crystal in the ab plane at 0.62 eV, which is at best an upper limit. That figure doesn't count as a value. Halfway along, and roughly relaxed by the potential in the smaller cell, one hop whose saddle wasn't reached lies at 4.70 eV. The search broke down there, so that is no result. Its band had its highest image at 8.12 eV when given up, which is no result either. Every barrier, place, length and energy here, but the perfect crystal's, comes from structures that the learned potential relaxed and DFT didn't. Fixed settings of the search for hops, unless a run says otherwise: BFGS relaxes the defect's forms to 0.015 eV/Å or for 150 steps, whichever comes first. A band starts with 5 to 9 images between its ends, and has springs of 1 eV/Å² and the improved tangent. FIRE moves it to 0.3 eV/Å or for 25 steps, and then, with its top image climbing and looser limits for the others, to 0.04 eV/Å or for 80 steps. A band that passes a resting place is split there. A top image that hasn't settled is then moved on its own, by BFGS. A hop is given up if its ends relax to other places, if over 0.12 eV/Å is left on its top image, or if an atom jumps over 2.2 Å between images. In a larger cell BFGS relaxes each form and saddle to 0.01 eV/Å or for 110 steps, with a saddle kept from moving along its band. Any band still running 120 minutes into the search is stopped, and so is any relaxation at 180 minutes. Within one search, any second potential only recalculates the energies, with no atom moved, and its figures aren't given here.", "In hindsight, the atoms don't move in step in the hops whose moves are 1.50 and 1.48 Å; and 1.48, 1.48 and 0.79 Å; and 2.20, 2.04 and 1.48 Å; and 2.21, 2.20, 1.50 and 1.48 Å, though they're said to move together. At the top of each path, at least one of them has under a third of the fastest one's pace, for the length of its move.", "The remaining notes are on the crystal's structure and ground state.", "At its size, the gap in r²SCAN is typically 20 to 40% too narrow, by our tests, and can be under half the real one."]}, "run_times": {"this_calculation": ["The learned potential PET-MAD, relaxations and nudged elastic bands for an interstitial's hops (61 atoms, at least 6 paths, minima and saddles relaxed again with 241 atoms): 25 min on 16 vCPUs (Intel Xeon).", "The learned potential PET-OMat, relaxations and nudged elastic bands for an interstitial's hops (61 atoms, at least 5 paths, minima and saddles relaxed again with 241 atoms): 24 min on 16 vCPUs (Intel Xeon).", "Together these used 13 vCPU-hours."]}}